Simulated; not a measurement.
{"formula": "CaZnF4", "space_group": "I4_1/amd", "property": "dielectric response", "method": {"name": "r²SCAN perturbation theory, at 0 K", "program": "dft", "known_error": "In our tests against measurements, in r²SCAN, electronic permittivities of main-group and closed-shell compounds were typically 4% too high (65 crystals), and static ones under 20 were 4% off (85, mostly measured at room temperature)."}, "notes": ["The indices and the reflectance, at normal incidence, hold well below the gap and above the vibrations, and the polarisability is by Clausius and Mossotti's relation. A single permittivity is a mean over directions, and the single index and the reflectance follow from the mean electronic permittivity. The principal indices are listed lowest first, and the birefringence is their spread.", "Tensors have x along a and y in the plane of a and b, and a Born tensor is that of the atom at its site's listed position, with a row for each direction of the field.", "The listed frequencies are harmonic, at Γ and transverse, with each degenerate set given once. Stability away from Γ wasn't calculated.", "The remaining notes are on the crystal's structure and ground state.", "The gap of a halide in r²SCAN is typically 25 to 35% too narrow, by our tests."], "caution": "Some of these results are doubtful; see the notes after them.", "values": {"static_permittivity": 7.53, "electronic_permittivity": 2.1, "ionic_permittivity": 5.43, "refractive_index": 1.45, "principal_refractive_indices": [1.437, 1.437, 1.473], "birefringence": 0.037, "reflectance_below_the_gap": 0.034, "electronic_polarisability_Å3_per_formula_unit": 5.63, "static_permittivity_tensor": [[7.84, 0, 0], [0, 7.84, 0], [0, 0, 6.9]], "electronic_permittivity_tensor": [[2.06, 0, 0], [0, 2.06, 0], [0, 0, 2.17]], "born_charges_e": [{"site": "Ca", "mean": 2.39, "tensor": [[2.41, 0, 0], [0, 2.41, 0], [0, 0, 2.35]]}, {"site": "Zn", "mean": 1.97, "tensor": [[1.81, 0, 0], [0, 1.81, 0], [0, 0, 2.28]]}, {"site": "F", "mean": -1.09, "tensor": [[-0.69, 0, 0], [0, -1.42, -0.24], [0, -0.18, -1.16]]}], "infrared_active_frequencies_cm-1": [108, 173, 199, 249, 273, 437, 519], "permittivity_that_each_adds": [2.54, 0.1, 1.43, 0.71, 0.0, 0.5, 0.14], "other_optical_frequencies_cm-1": [24, 54, 76, 84, 105, 150, 184, 199, 216, 228, 284, 288, 299, 479, 527, 547, 555], "highest_polar_longitudinal_frequency_cm-1": 583}, "measured": ["Measured on CaZnF4 (scheelite, I41/a): highest zone-centre phonon 474 cm⁻¹ (single crystal, 300 K, Raman scattering).", "Measured on CaZnF4 (I41/a): refractive index 1.465 (at 589 nm, in the basal plane).", "Measured on CaZnF4 (I41/a): refractive index 1.455 (at 589 nm, least principal value)."], "structure": {"origin_choice": 2, "cell": {"a": 7.161, "c": 6.854}, "sites": [["Ca", "4a", 0, 0.75, 0.125], ["Zn", "4b", 0, 0.25, 0.375], ["F", "16h", 0, 0.0639, 0.1788]], "relaxed_in": "r²SCAN", "starting_structure": "a calculated one from the Alexandria database"}, "ground_state": {"method": "r²SCAN", "program": "dft", "energy_above_hull_meV_per_atom": 79, "magnetic_order": "none"}, "notes_on_the_results": {"notes": ["Of the 5.43 that the ions add to the mean permittivity, 2.54 comes from the vibration at 108 cm⁻¹ (kinetic energy 62% F and 38% Zn), 1.43 from that at 199 cm⁻¹ (51% Ca and 49% F) and 0.71 from that at 249 cm⁻¹ (63% Ca, 24% F and 12% Zn). The polar vibrations' mean frequency, weighted by what each adds and taken over inverse squares, is 142 cm⁻¹.", "The lowest optical vibration's kinetic energy is 100% F, and the highest one's 100% F.", "The lowest vibration at Γ, at 24 cm⁻¹, is too near zero to tell whether the crystal would distort.", "The structure's symmetry forbids piezoelectricity.", "The remaining notes are on the crystal's structure and ground state.", "Another structure of this formula, a measured one (COD 1529060) in space group I4_1/a, lies 66 meV per atom below the crystal."]}, "run_times": {"this_property": ["r²SCAN DFPT Γ-point phonons, permittivity and Born charges with their ground state (12 atoms, 4×4×4 k-mesh, further k-points of its own for the field's response): 17 s on 16 vCPUs (Intel Xeon)."]}}